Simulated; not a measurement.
{"material": "Ce(001) on BP(110) (zinc blende structure)", "family": "metal films on ceramics with which they would react", "design": {"metal": "Ce(001)", "substrate": "BP(110)"}, "interface": "Ce(001) on BP(110) (zinc blende structure)", "metal_structure": "fcc", "model": "A clean film on a clean face, at 0 K. It is strained to a common cell with at least six of its atoms to a layer, and never to a smaller one or a multiple of that, even where the two lattices match, so it usually meets the face at many different sites. The work of adhesion is the work to part them, or twice the metal's surface energy if that is less. The contact angle follows from it by the Young–Dupré equation.", "method": "r²SCAN+rVV10 with PAW at 450 eV, in the DFT code. The learned potential PET-MAD searched for the face's reconstruction and the film's placing, and DFT relaxed the lowest that it found, with the ceramic's lower half held and the film's outer layers rigid. There is no dipole correction. Each material's crystal and surface energy, and an insulator's band edges, were calculated once beforehand, and aren't among this design's timed runs.", "check_against_measurements": {"summary": "This method failed its check. On 45 pairs that would react, changes in the work of adhesion were 1.3 J/m² from those of liquid drops, mostly read at second hand, where 0.45 was allowed and predicting none gives 0.94. Under half of the large changes had the right sign. The drops' works were divided by 0.78, for temperature. A real drop lies on the products of its reaction, while this film lies on the unreacted crystal. The angle was not scored, and the height and any barrier are unchecked.", "properties": {}}, "work_of_adhesion_J_per_m2": 2.78, "work_to_part_J_per_m2": 2.78, "work_to_part_before_sides_relax_J_per_m2": 3.94, "work_to_part_by_PET_MAD_J_per_m2": 2.35, "given_back_as_sides_relax_J_per_m2": {"film": 0.29, "ceramic": 0.86}, "contact_angle_degrees": 26, "metal_surface_energy_J_per_m2": 1.46, "ceramic_surface_energy_mean_of_both_faces_J_per_m2": 2.31, "first_layer_above_highest_ceramic_atom_angstrom": 2.13, "first_layer_to_nearest_ceramic_atom": {"Ce–B": {"least_angstrom": 2.58, "mean_angstrom": 2.7, "film_atoms": 10, "film_atoms_near_the_least": 10, "near_means_within_angstrom": 0.35}, "Ce–P": {"least_angstrom": 2.75, "mean_angstrom": 2.87, "film_atoms": 10, "film_atoms_near_the_least": 10, "near_means_within_angstrom": 0.35}}, "in_the_top_angstrom_of_a_cell_of_the_bare_face": "1 P and 1 B", "area_angstrom2": 101.6, "film_principal_strains": [-0.0196, -0.0295], "angle_as_laid_between_film_shortest_in_plane_bond_and_face_shortest_repeat_degrees": 45.3, "k_mesh": [6, 1, 1], "electron_barrier_with_HSE06_edges_eV": 1.18, "ceramic_HSE06_gap_on_its_mesh_eV": 1.99, "barrier_range_over_the_middle_atoms_eV": 0.23, "barrier_definition": "The bulk's HSE06 conduction edge, lined up on the electrostatic potential at the slab's middle atoms, less the slab's r²SCAN+rVV10 Fermi level. The range is the span of those atoms' line-ups. That span is between single sites of a thin, relaxed slab, and isn't the mean's error. In 173 test designs the innermost atoms alone moved the mean by at most about 0.25 eV.", "bulk_HSE06_and_r2SCAN_edges_seconds_on_16_CPUs": 7, "structure_relaxed_by_PET_MAD": {"cell_angstrom": [[0.0, 4.53, 0.0], [-22.422, 0.0, 0.0], [0.0, 0.0, 28.676]], "elements": ["B", "B", "B", "B", "B", "B", "B", "P", "P", "P", "P", "P", "P", "P", "B", "B", "B", "B", "B", "B", "B", "P", "P", "P", "P", "P", "P", "P", "B", "B", "B", "B", "B", "B", "B", "P", "P", "P", "P", "P", "P", "P", "B", "B", "B", "B", "B", "B", "B", "P", "P", "P", "P", "P", "P", "P", "B", "B", "B", "B", "B", "B", "B", "P", "P", "P", "P", "P", "P", "P", "B", "B", "B", "B", "B", "B", "B", "P", "P", "P", "P", "P", "P", "P", "Ce", "Ce", "Ce", "Ce", "Ce", "Ce", "Ce", "Ce", "Ce", "Ce", "Ce", "Ce", "Ce", "Ce", "Ce", "Ce", "Ce", "Ce", "Ce", "Ce", "Ce", "Ce", "Ce", "Ce", "Ce", "Ce", "Ce", "Ce", "Ce", "Ce", "Ce", "Ce", "Ce", "Ce", "Ce", "Ce", "Ce", "Ce", "Ce", "Ce"], "positions_angstrom": [[-17.617, 2.015, 5.973], [-14.414, 2.015, 5.973], [-11.211, 2.015, 5.973], [-8.008, 2.015, 5.973], [-4.804, 2.015, 5.973], [-1.601, 2.015, 5.973], [-20.82, 2.015, 5.973], [-19.219, 1.071, 5.5], [-16.016, 1.071, 5.5], [-12.812, 1.071, 5.5], [-9.609, 1.071, 5.5], [-6.406, 1.071, 5.5], [-3.203, 1.071, 5.5], [-22.422, 1.071, 5.5], [-19.219, 4.529, 7.23], [-16.016, 4.529, 7.23], [-12.813, 4.529, 7.23], [-9.61, 4.529, 7.23], [-6.406, 4.529, 7.23], [-3.203, 4.529, 7.23], [0.0, 4.529, 7.23], [-17.617, 3.426, 7.231], [-14.414, 3.426, 7.231], [-11.211, 3.426, 7.231], [-8.008, 3.426, 7.231], [-4.805, 3.426, 7.231], [-1.601, 3.426, 7.231], [-20.82, 3.426, 7.231], [-17.618, 2.265, 8.842], [-14.414, 2.265, 8.842], [-11.211, 2.265, 8.842], [-8.008, 2.265, 8.842], [-4.805, 2.265, 8.842], [-1.602, 2.265, 8.842], [-20.821, 2.265, 8.842], [-19.219, 1.132, 8.842], [-16.016, 1.132, 8.842], [-12.813, 1.132, 8.842], [-9.61, 1.132, 8.842], [-6.406, 1.132, 8.842], [-3.203, 1.132, 8.842], [0.0, 1.132, 8.842], [-19.218, -0.008, 10.446], [-16.019, 0.009, 10.454], [-12.81, 0.009, 10.454], [-9.612, -0.008, 10.445], [-6.4, -0.006, 10.439], [-3.202, 0.008, 10.457], [-0.007, -0.003, 10.442], [-17.619, 3.394, 10.448], [-14.415, 3.408, 10.452], [-11.211, 3.392, 10.449], [-8.008, 3.394, 10.433], [-4.801, 3.397, 10.446], [-1.604, 3.398, 10.45], [-20.824, 3.394, 10.436], [-17.626, 2.259, 12.051], [-14.415, 2.262, 12.048], [-11.202, 2.258, 12.054], [-8.007, 2.218, 11.997], [-4.799, 2.258, 12.047], [-1.605, 2.263, 12.055], [-20.827, 2.219, 12.002], [-19.229, 1.115, 12.069], [-16.023, 1.152, 12.076], [-12.806, 1.151, 12.078], [-9.602, 1.111, 12.07], [-6.409, 1.116, 12.057], [-3.2, 1.148, 12.08], [-0.003, 1.115, 12.067], [-19.277, 4.494, 13.645], [-16.035, 4.55, 13.63], [-12.796, 4.546, 13.627], [-9.55, 4.495, 13.65], [-6.45, 4.469, 13.597], [-3.202, 4.587, 13.672], [0.034, 4.479, 13.614], [-17.633, 3.45, 13.66], [-14.417, 3.444, 13.699], [-11.192, 3.441, 13.667], [-8.009, 3.312, 13.612], [-4.79, 3.456, 13.675], [-1.616, 3.441, 13.712], [-20.824, 3.319, 13.615], [-3.273, 3.45, 16.24], [-1.108, 5.819, 15.608], [-7.72, 4.498, 16.078], [-5.312, 5.85, 15.514], [-12.626, 3.656, 16.15], [-9.851, 6.332, 15.674], [-16.232, 3.675, 16.181], [-14.4, 5.799, 15.584], [-21.076, 4.511, 16.078], [-18.95, 6.334, 15.646], [-3.115, 6.107, 18.286], [-0.946, 3.872, 18.347], [-7.65, 6.009, 18.294], [-5.34, 3.776, 18.252], [-11.994, 6.067, 18.466], [-10.066, 3.655, 18.079], [-16.792, 6.003, 18.495], [-14.396, 3.714, 18.224], [-21.109, 6.038, 18.289], [-18.663, 3.691, 18.075], [-3.171, 3.804, 20.865], [-0.929, 6.069, 20.865], [-7.656, 3.804, 20.865], [-5.413, 6.069, 20.865], [-12.14, 3.804, 20.865], [-9.898, 6.069, 20.865], [-16.624, 3.804, 20.865], [-14.382, 6.069, 20.865], [-21.109, 3.804, 20.865], [-18.867, 6.069, 20.865], [-3.171, 6.069, 23.176], [-0.929, 3.804, 23.176], [-7.656, 6.069, 23.176], [-5.413, 3.804, 23.176], [-12.14, 6.069, 23.176], [-9.898, 3.804, 23.176], [-16.624, 6.069, 23.176], [-14.382, 3.804, 23.176], [-21.109, 6.069, 23.176], [-18.867, 3.804, 23.176]]}, "structure_relaxed_by_DFT": {"cell_angstrom": [[0.0, 4.53, 0.0], [-22.422, 0.0, 0.0], [0.0, 0.0, 28.676]], "elements": ["B", "B", "B", "B", "B", "B", "B", "P", "P", "P", "P", "P", "P", "P", "B", "B", "B", "B", "B", "B", "B", "P", "P", "P", "P", "P", "P", "P", "B", "B", "B", "B", "B", "B", "B", "P", "P", "P", "P", "P", "P", "P", "B", "B", "B", "B", "B", "B", "B", "P", "P", "P", "P", "P", "P", "P", "B", "B", "B", "B", "B", "B", "B", "P", "P", "P", "P", "P", "P", "P", "B", "B", "B", "B", "B", "B", "B", "P", "P", "P", "P", "P", "P", "P", "Ce", "Ce", "Ce", "Ce", "Ce", "Ce", "Ce", "Ce", "Ce", "Ce", "Ce", "Ce", "Ce", "Ce", "Ce", "Ce", "Ce", "Ce", "Ce", "Ce", "Ce", "Ce", "Ce", "Ce", "Ce", "Ce", "Ce", "Ce", "Ce", "Ce", "Ce", "Ce", "Ce", "Ce", "Ce", "Ce", "Ce", "Ce", "Ce", "Ce"], "positions_angstrom": [[-17.617, 2.015, 5.973], [-14.414, 2.015, 5.973], [-11.211, 2.015, 5.973], [-8.008, 2.015, 5.973], [-4.804, 2.015, 5.973], [-1.601, 2.015, 5.973], [-20.82, 2.015, 5.973], [-19.219, 1.071, 5.5], [-16.016, 1.071, 5.5], [-12.812, 1.071, 5.5], [-9.609, 1.071, 5.5], [-6.406, 1.071, 5.5], [-3.203, 1.071, 5.5], [-22.422, 1.071, 5.5], [-19.219, 4.529, 7.23], [-16.016, 4.529, 7.23], [-12.813, 4.529, 7.23], [-9.61, 4.529, 7.23], [-6.406, 4.529, 7.23], [-3.203, 4.529, 7.23], [0.0, 4.529, 7.23], [-17.617, 3.426, 7.231], [-14.414, 3.426, 7.231], [-11.211, 3.426, 7.231], [-8.008, 3.426, 7.231], [-4.805, 3.426, 7.231], [-1.601, 3.426, 7.231], [-20.82, 3.426, 7.231], [-17.618, 2.265, 8.842], [-14.414, 2.265, 8.842], [-11.211, 2.265, 8.842], [-8.008, 2.265, 8.842], [-4.805, 2.265, 8.842], [-1.602, 2.265, 8.842], [-20.821, 2.265, 8.842], [-19.219, 1.132, 8.842], [-16.016, 1.132, 8.842], [-12.813, 1.132, 8.842], [-9.61, 1.132, 8.842], [-6.406, 1.132, 8.842], [-3.203, 1.132, 8.842], [0.0, 1.132, 8.842], [-19.214, -0.009, 10.445], [-16.017, 0.007, 10.455], [-12.812, 0.006, 10.455], [-9.614, -0.009, 10.444], [-6.399, -0.0, 10.438], [-3.202, 0.016, 10.46], [-0.007, 0.0, 10.438], [-17.616, 3.393, 10.449], [-14.414, 3.408, 10.452], [-11.212, 3.393, 10.45], [-8.007, 3.4, 10.433], [-4.803, 3.41, 10.442], [-1.602, 3.41, 10.443], [-20.821, 3.401, 10.433], [-17.624, 2.246, 12.05], [-14.414, 2.266, 12.049], [-11.204, 2.245, 12.051], [-8.008, 2.21, 11.982], [-4.807, 2.284, 12.043], [-1.598, 2.284, 12.044], [-20.82, 2.212, 11.983], [-19.228, 1.104, 12.067], [-16.017, 1.144, 12.074], [-12.812, 1.144, 12.074], [-9.6, 1.103, 12.067], [-6.412, 1.126, 12.052], [-3.202, 1.185, 12.07], [0.007, 1.126, 12.053], [-19.285, 4.457, 13.63], [-16.035, 4.555, 13.633], [-12.794, 4.555, 13.633], [-9.542, 4.452, 13.629], [-6.469, 4.476, 13.591], [-3.202, 4.646, 13.668], [0.063, 4.48, 13.595], [-17.631, 3.427, 13.63], [-14.415, 3.407, 13.695], [-11.198, 3.426, 13.632], [-7.999, 3.293, 13.576], [-4.774, 3.495, 13.638], [-1.628, 3.493, 13.643], [-20.828, 3.296, 13.575], [-3.205, 3.489, 16.193], [-1.022, 5.928, 15.444], [-7.753, 4.422, 16.084], [-5.395, 5.935, 15.424], [-12.464, 3.889, 16.157], [-9.823, 6.263, 15.562], [-16.384, 3.916, 16.162], [-14.408, 5.705, 15.607], [-21.062, 4.41, 16.084], [-18.994, 6.269, 15.575], [-3.17, 6.178, 18.393], [-0.921, 3.844, 18.442], [-7.6, 6.225, 18.384], [-5.421, 3.83, 18.427], [-12.184, 6.242, 18.398], [-9.926, 3.898, 18.373], [-16.604, 6.217, 18.393], [-14.384, 3.832, 18.534], [-21.176, 6.233, 18.381], [-18.864, 3.876, 18.36], [-3.182, 3.92, 20.814], [-0.94, 6.186, 20.814], [-7.667, 3.92, 20.814], [-5.424, 6.186, 20.814], [-12.151, 3.92, 20.814], [-9.909, 6.186, 20.814], [-16.636, 3.92, 20.814], [-14.393, 6.186, 20.814], [-21.12, 3.92, 20.814], [-18.878, 6.186, 20.814], [-3.182, 6.186, 23.124], [-0.94, 3.92, 23.124], [-7.667, 6.186, 23.124], [-5.424, 3.92, 23.124], [-12.151, 6.186, 23.124], [-9.909, 3.92, 23.124], [-16.636, 6.186, 23.124], [-14.393, 3.92, 23.124], [-21.12, 6.186, 23.124], [-18.878, 3.92, 23.124]]}, "notes_on_the_results": {"warnings": ["By PET-MAD's energies of known phases, these two would react, by 1.05 eV an atom. This is their contact before any new phase has grown."]}, "run_times": ["search of a film's placings with PET-MAD (124 atoms): 103 s on 16 vCPUs (AMD EPYC).", "r²SCAN+rVV10 relaxation of a slab, 4 runs (40 to 124 atoms): 1,831 to 4,945 s each on 16 vCPUs (AMD EPYC, Intel Xeon).", "r²SCAN+rVV10 relaxation of a slab, 2 runs (84 atoms): 54 to 459 s each on 16 vCPUs (Intel Xeon).", "r²SCAN+rVV10 levels of a slab (124 atoms): 519 s on 16 vCPUs (AMD EPYC)."]}